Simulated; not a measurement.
{"formula": "CaFeP2O7", "space_group": "P-1", "property": "magnetic ordering temperature, exchange couplings and magnons", "method": {"name": "r²SCAN+U (U = 2.5 eV on Fe) fit to collinear orders' energies, with a classical Monte Carlo", "program": "The DFT code and UppASD 6.0.2", "known_error": "On oxides and fluorides with a U it was mostly too low, and came within a quarter of the measured ordering temperature for 7 of 9 in our first test but only 1 of 11 in a second, where it gave 0.1 to 2 times the measured one, and it was far too high for a ferromagnetic iodide."}, "notes": ["These values belong to the calculated collinear order, which may well not be the real one, and another order would have others.", "The couplings are from the energies of collinear orders, with the relaxed crystal held. 16 runs were made, in cells of up to 44 atoms. The k-meshes have 18 to 48 points.", "The model leaves out anisotropy, which can hold a collinear order against a small gain.", "The Curie–Weiss temperature is much rougher than an ordering temperature, and can have the wrong sign where couplings compete.", "A coupling's neighbours are the number of such pairs that an atom of its first site has, on average.", "With the same couplings, quantum spins S would have mean-field and Curie–Weiss temperatures (S + 1)/S times as large as these classical ones.", "With a U the couplings and magnons may still be too strong. Classical spins order too low, which can hide that in the temperature.", "The remaining notes are on the crystal's structure and ground state.", "In our tests on oxides, the gap in r²SCAN with a U missed measured ones by 0.5 eV on average, and was about as often too wide as too narrow.", "r²SCAN+U can choose the wrong magnetic order, or give one to a crystal that really has none."], "caution": "Some of these results are doubtful; see the notes after them.", "structure": {"cell": {"a": 5.93, "b": 6.522, "c": 7.511, "alpha": 81.77, "beta": 86.76, "gamma": 70.23}, "sites": [["Ca", "2i", 0.1905, 0.3361, 0.3288], ["Fe", "2i", 0.2334, 0.8722, 0.8046], ["P", "2i", 0.2683, 0.7905, 0.399], ["P", "2i", 0.3338, 0.3386, 0.8795], ["O", "2i", 0.1246, 0.0118, 0.2982], ["O", "2i", 0.1198, 0.6461, 0.4619], ["O", "2i", 0.1611, 0.5758, 0.8534], ["O", "2i", 0.2262, 0.1787, 0.8234], ["O", "2i", 0.4157, 0.8136, 0.5501], ["O", "2i", 0.4331, 0.2761, 0.0693], ["O", "2i", 0.4448, 0.6541, 0.2537]], "relaxed_in": "r²SCAN+U (U = 2.5 eV on Fe)", "starting_structure": "a calculated one from the Alexandria database"}, "values": {"neel_temperature_K": null, "mean_field_temperature_K": null, "curie_weiss_temperature_K": -15, "model_keeps_the_order": false, "magnon_bandwidth_meV": null, "mean_spins_with_what_they_induce_μB": {"Fe": 4.0}, "chief_couplings": [{"pair": "Fe–Fe", "distance_Å": 4.05, "neighbours": 1, "spins": "opposed", "J_meV": -0.28}, {"pair": "Fe–Fe", "distance_Å": 5.24, "neighbours": 1, "spins": "parallel", "J_meV": -0.82}, {"pair": "Fe–Fe", "distance_Å": 5.24, "neighbours": 1, "spins": "opposed", "J_meV": -0.28}, {"pair": "Fe–Fe", "distance_Å": 5.36, "neighbours": 1, "spins": "opposed", "J_meV": -1.11}, {"pair": "Fe–Fe", "distance_Å": 5.78, "neighbours": 1, "spins": "parallel", "J_meV": 0.01}, {"pair": "Fe–Fe", "distance_Å": 5.93, "neighbours": 2, "spins": "opposed", "J_meV": 0.01}, {"pair": "Fe–Fe", "distance_Å": 6.52, "neighbours": 2, "spins": "opposed", "J_meV": -0.67}]}, "ground_state": {"method": "r²SCAN+U", "program": "dft", "energy_above_hull_meV_per_atom": 16, "magnetic_order": "antiferromagnetic"}, "notes_on_the_results": {"notes": ["They are fitted to E = −Σ J e·e over pairs of unit vectors, so a positive J favours parallel spins. There are 7 couplings, out to 6.5 Å, which take in those of longer bonds. The fit misses the energies by 0.00 meV per spin, where those energies span 3.0 meV per spin.", "All of one atom's couplings add up to: Fe +2.19 meV. In such a sum each counts as positive where it favours this order. In the model, parallel spins lie 3.0 meV per spin above this order, with the structure held.", "Cooled in UppASD, the model ends in a spiral or canted state, 0.06 meV per spin below this order. That gain is 4.8% of the cooled state's energy. In that state the Fe–Fe pairs at 5.24 Å that are parallel in this order have a mean cosine of +0.13, and the Fe–Fe pairs at 5.36 Å that are opposed in this order have a mean cosine of −0.66.", "In a classical Monte Carlo (UppASD) the cooled state orders at 3.9 K, against 8.9 K in mean field. Since that state isn't the collinear order that was calculated, neither of its temperatures is given as a value.", "The remaining notes are on the crystal's structure and ground state.", "The crystal lies 16 meV per atom above another structure of this formula, one from the Materials Project in space group P-1 too but with its atoms arranged differently."]}, "run_times": {"this_property": ["r²SCAN+U single point, 16 runs (spin-polarised): from 9 s (22 atoms, 48 k-points) to 28 s (44 atoms, 24 k-points) on 16 vCPUs (AMD EPYC), summing to 5.0 min.", "UppASD, classical Heisenberg Monte Carlo temperature scan with the model's ground state (4 spins and 18 couplings per cell, supercells of some thousands of spins): 42 s on 16 vCPUs (AMD EPYC).", "Together these used 90 vCPU-minutes."]}}